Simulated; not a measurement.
{"formula": "CaRuO4", "space_group": "Pbcn", "property": "magnetic ground state among collinear orders", "method": {"name": "r²SCAN", "program": "dft", "known_error": "On insulators without a U in our tests, it told rightly whether a magnet has a net moment or is an antiferromagnet in 124 of 135, missed measured ordered moments by 0.4 μB on average, and gave an order to 9 of 22 that really have none. Its competing phases and elements may have used one too. Put on one zero, their energies agreed within 0.13 meV per atom in nine of ten, but about one magnetic run in fifty ended in another state."}, "notes": ["The moments are spins alone, and a site's is that within a sphere whose radius is about 0.4 of its atom's shortest bond. That holds only a third to three quarters of a 4d or 5d ion's spin.", "A label such as O1 counts that element's sites, in the structure's order."], "caution": "Some of these results are doubtful; see the notes after them.", "values": {"magnetic_order": "antiferromagnetic", "kind_of_order_is_decided_in_this_method": true, "net_moment_μB_per_formula_unit": 0.0, "site_moments_μB": {"Ru": [0.84, -0.84], "O1": [0.04, -0.04], "O2": [0.22, -0.22]}, "list_of_orders": [{"order": "the ground state's order (spins opposed in all of the Ru–Ru pairs at 3.23 Å, none at 5.24 Å and all at 5.38 Å)", "energy_meV_per_magnetic_atom": -30}, {"order": "spins opposed in all of the Ru–Ru pairs at 3.23 Å, all at 5.24 Å and half at 5.38 Å", "energy_meV_per_magnetic_atom": -27}, {"order": "spins opposed in all of the Ru–Ru pairs at 3.23 Å, none at 5.24 Å and none at 5.38 Å", "energy_meV_per_magnetic_atom": -20}, {"order": "spins opposed in none of the Ru–Ru pairs at 3.23 Å, all at 5.24 Å and half at 5.38 Å", "energy_meV_per_magnetic_atom": -11.5}, {"order": "parallel spins", "energy_meV_per_magnetic_atom": 0}]}, "structure": {"cell": {"a": 5.239, "b": 12.071, "c": 4.989}, "sites": [["Ca", "4c", 0, 0.1454, 0.25], ["Ru", "4c", 0, 0.4151, 0.25], ["O", "8d", 0.2172, 0.4659, 0.514], ["O", "8d", 0.1938, 0.3124, 0.0898]], "relaxed_in": "r²SCAN", "starting_structure": "a calculated one from the Open Quantum Materials Database"}, "ground_state": {"method": "r²SCAN", "program": "dft", "energy_above_hull_meV_per_atom": 3}, "notes_on_the_results": {"notes": ["By their coarse meshes of k-points, the list's energies can be several meV off.", "Spins are opposed in all of the Ru–Ru pairs at 3.23 Å. The spins form alternating (001) layers, 2.5 Å apart.", "This is the lowest state found from 18 collinear starts. The list's distances and energies, per Ru, are from rougher runs with fewer k-points, on one structure close to the final one. With the two compared states relaxed and with the full k-points, this state lies 17.8 meV per Ru below parallel spins. The list leaves out further states, from −11.3 up.", "Without a U, the gap in r²SCAN of a compound with moments on an open d shell can be several times too narrow.", "The ground state leaves out spin–orbit coupling, which is strong on Ru, and can change or remove the moments, and with them the order and any gap."]}}